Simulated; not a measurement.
{"formula": "Am3O3S", "space_group": "R-3", "property": "magnetic ordering temperature, exchange couplings and magnons", "method": {"name": "r²SCAN linear response, with a classical Monte Carlo", "program": "The DFT code and UppASD 6.0.2", "known_error": "Our tests had too few crystals with such spins to give its error, but a weak ferromagnet's temperature can be over ten times too high."}, "notes": ["These values belong to the calculated collinear order, which may well not be the real one, and another order would have others.", "The spins are turned slightly, with all the electrons free to relax, and the energy is mapped on E = −Σ J e·e over pairs of unit vectors, so a positive J favours parallel spins.", "The response is on a k-mesh of 432 points, with 152 empty bands and a smearing of 0.1 eV.", "The Curie–Weiss temperature is much rougher than an ordering temperature, and can have the wrong sign where couplings compete.", "The remaining notes are on the crystal's structure and ground state.", "Nearly all the compounds of Am from which the hull is built are copies of like elements' compounds, so a missing competing phase is likelier than usual.", "A partly filled 5f shell has several states in r²SCAN, and a calculation can end in one that is up to 0.1 eV per atom above the lowest, with another gap and another ranking of the magnetic orders. In our tests, r²SCAN's volumes for metals with moments on americium ran from 4 to 15% too large. In our tests against measurement, r²SCAN bound trivalent americium too weakly, by about 0.8 eV for each Am atom, and tetravalent by 0.4. So it can make americium divalent where it really isn't.", "The ground state's moments on americium are the spins alone, without the orbital moments that spin–orbit coupling brings. In trivalent americium, the usual kind, the orbital moment cancels the spin, so americium may really have no moment.", "DFT can miss strong correlation in the 5f bands of americium, so the real states at the Fermi level may be quite different.", "Without a U, r²SCAN can turn an insulating oxide or halide with moments into a metal.", "r²SCAN can give a metal moments that are too large, or that the real one lacks, and can choose the wrong order."], "caution": "Some of these results are doubtful; see the notes after them.", "values": {"curie_temperature_K": null}, "structure": {"cell": {"a": 6.793, "c": 20.465}, "sites": [["Am", "18f", 0.0113, 0.3312, 0.2381], ["O", "18f", 0.0042, 0.3255, 0.1231], ["S", "6c", 0, 0, 0.3332]], "relaxed_in": "r²SCAN", "starting_structure": "a guess, made by putting other elements into another crystal's structure, with its cell estimated from like compounds, by learned potentials and a fit to DFT's volumes"}, "ground_state": {"method": "r²SCAN", "program": "dft", "energy_above_hull_meV_per_atom": 39, "magnetic_order": "ferromagnetic"}, "notes_on_the_results": {"notes": ["Because of the f moments of Am, none of the figures below is given as a value.", "An oxide or a halide without a gap is often a false metal, whose couplings can be far from the real crystal's.", "In this calculation it is a metal. Its spins are Am 6.33 μB, with what they induce around them. Spin–orbit coupling is left out, and the functional describes the f moments of Am badly, so what follows may be far from the truth.", "The chief couplings in meV, each with the first atom's number of such neighbours: Am–Am +4.8 (2 at 3.68 Å), +6.0 (1 at 3.74 Å), +5.7 (2 at 3.83 Å), +6.6 (2 at 3.87 Å), +12.4 (2 at 4.07 Å), +10.0 (1 at 4.43 Å).", "All of one atom's couplings add up to: Am +91.8 meV. The model fades them out between 7 and 14 Å, and each sum is of the faded ones, though the chief couplings are given whole.", "In the model this order is stable against every small turn, so no spiral, canting or other order lies lower.", "In a classical Monte Carlo (UppASD) it orders at 287 K, against 355 K in mean field. The Curie–Weiss temperature is +355 K.", "Magnons, by UppASD's linear spin-wave theory without anisotropy: their band is 38 meV wide, and the stiffness D of ħω = Dq² is 93 meV Å², the geometric mean of three principal values that run from 77 to 100. That is an exchange stiffness A of 5.2 pJ/m. The higher magnons would be broadened by the electrons' spin flips.", "The remaining notes are on the crystal's structure and ground state.", "Spin–orbit coupling takes the ground state's density of states at the Fermi level from 0.85 to 1.19 per eV per atom. So large a change may come from a sharp peak, and is then unreliable."]}, "run_times": {"this_property": ["r²SCAN single point (14 atoms, 4×4×4 k-mesh, spin-polarised, light settings): 54 s on 4 vCPUs (Intel Xeon).", "r²SCAN single point with exchange couplings (14 atoms, 432 k-points, spin-polarised): 72 min on 32 vCPUs (Intel Xeon).", "UppASD, classical Heisenberg Monte Carlo temperature scan with the model's ground state and spin waves (6 spins and 753 couplings per cell, supercells of some thousands of spins): 33 s on 16 vCPUs (AMD EPYC).", "Together these used 39 vCPU-hours."]}}